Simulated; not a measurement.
{"formula": "Ba3SrAg4", "space_group": "Pmm2", "property": "electric field gradients and quadrupole couplings", "method": {"name": "r²SCAN", "program": "dft", "known_error": "In our tests on 74 crystals, 83 quadrupole couplings of various elements lay typically 10% from the measured ones, and within 25% four times in five, though small ones can be far off."}, "notes": ["The gradients are for atoms at rest. Vzz is the tensor's principal value of largest size. A coupling is the size of eQVzz/h, for the isotope's tabulated quadrupole moment Q (Stone, IAEA, INDC(NDS)-0833, 2021). A site's number counts its element's sites in the structure's order."], "caution": "Some of these results are doubtful; see the notes after them.", "values": {"sites": {"Ba1": {"Vzz_1e21_V_per_m2": 2.3, "asymmetry": 0.47, "Vzz_axis": "along c (towards a neighbouring Ag)", "isotope": "137Ba", "quadrupole_coupling_size_MHz": 13.1, "highest_NQR_line_MHz": 6.81}, "Ba2": {"Vzz_1e21_V_per_m2": 2.57, "asymmetry": 0.07, "Vzz_axis": "along c (towards a neighbouring Ag)", "isotope": "137Ba", "quadrupole_coupling_size_MHz": 14.7, "highest_NQR_line_MHz": 7.34}, "Ba3": {"Vzz_1e21_V_per_m2": 2.14, "asymmetry": 0.62, "Vzz_axis": "along c (towards a neighbouring Ag)", "isotope": "137Ba", "quadrupole_coupling_size_MHz": 12.2, "highest_NQR_line_MHz": 6.49}, "Sr": {"Vzz_1e21_V_per_m2": 2.29, "asymmetry": 0.21, "isotope": "87Sr", "quadrupole_coupling_size_MHz": 16.9, "highest_NQR_line_MHz": 2.81}, "Ag1": {"Vzz_1e21_V_per_m2": -5.78, "asymmetry": 0.06}, "Ag2": {"Vzz_1e21_V_per_m2": 6.67, "asymmetry": 0.13}, "Ag3": {"Vzz_1e21_V_per_m2": 5.67, "asymmetry": 0.28}, "Ag4": {"Vzz_1e21_V_per_m2": 5.68, "asymmetry": 0.31}}}, "structure": {"cell": {"a": 4.621, "b": 4.9, "c": 12.477}, "sites": [["Ba", "1a", 0, 0, 0], ["Ba", "1b", 0, 0.5, 0.2822], ["Ba", "1c", 0.5, 0, 0.5138], ["Sr", "1d", 0.5, 0.5, 0.7835], ["Ag", "1a", 0, 0, 0.7184], ["Ag", "1b", 0, 0.5, 0.59], ["Ag", "1c", 0.5, 0, 0.2085], ["Ag", "1d", 0.5, 0.5, 0.074]], "relaxed_in": "r²SCAN", "starting_structure": "a guess, made by putting other elements into another crystal's structure, and relaxing or resizing it with learned potentials"}, "ground_state": {"method": "r²SCAN", "program": "dft", "energy_above_hull_meV_per_atom": 8, "magnetic_order": "none"}, "notes_on_the_results": {"notes": ["At Sr, Ag1, Ag2, Ag3 and Ag4, a coarser mesh of k-points may change the gradient by up to a quarter, or by 0.04 × 10²¹ V/m² where it is small."]}, "run_times": {"this_property": ["r²SCAN single point with electric field gradients, 2 runs (8 atoms): 24 s (704 k-points) and 38 s (1,430 k-points) on 16 vCPUs (AMD EPYC)."]}}